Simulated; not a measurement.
{"formula": "Ag3Au5", "space_group": "P-1", "property": "electric field gradients and quadrupole couplings", "method": {"name": "r²SCAN", "program": "dft", "known_error": "In our tests on 74 crystals, 83 quadrupole couplings of various elements lay typically 10% from the measured ones, and within 25% four times in five, though small ones can be far off."}, "notes": ["Spin–orbit coupling is left out, which can move the gradients at and beside Au. In our tests it moved some heavy elements' by next to nothing, and Bi's in Bi₂Se₃ by over half."], "caution": "Some of these results are doubtful; see the notes after them.", "values": {"sites": null}, "structure": {"cell": {"a": 5.623, "b": 6.944, "c": 7.666, "alpha": 76.11, "beta": 84.54, "gamma": 74.22}, "sites": [["Ag", "2i", 0.1354, 0.1158, 0.0726], ["Ag", "2i", 0.26, 0.9882, 0.448], ["Ag", "2i", 0.3625, 0.3867, 0.4269], ["Au", "2i", 0.0116, 0.2384, 0.696], ["Au", "2i", 0.1162, 0.6347, 0.6785], ["Au", "2i", 0.2405, 0.5105, 0.0526], ["Au", "2i", 0.3845, 0.867, 0.8201], ["Au", "2i", 0.4929, 0.2574, 0.8016]], "relaxed_in": "r²SCAN", "starting_structure": "a calculated one from the Alexandria database"}, "ground_state": {"method": "r²SCAN", "program": "dft", "energy_above_hull_meV_per_atom": 13, "magnetic_order": "none"}, "notes_on_the_results": {"notes": ["The gradients are for atoms at rest. Vzz is the tensor's principal value of largest size, in 10²¹ V/m², and η its asymmetry. C_Q is the size of eQVzz/h, for ¹⁹⁷Au, which has spin 3/2 and Q = +547 mb (Stone, IAEA, INDC(NDS)-0833, 2021). A site's number counts its element's sites in the structure's order. None is given as a value, since a gradient at Au didn't settle.", "At Au1, Vzz = −2.87 at 26° to its shortest bond (to Au) and η = 0.78, so ¹⁹⁷Au has C_Q = 38.0 MHz and its NQR line at 20.8 MHz. A coarser mesh of k-points changes it by 24%.", "At Au2, Vzz = +3.76 at 90° to its shortest bond (to Au) and η = 0.88, so ¹⁹⁷Au has C_Q = 49.7 MHz and its NQR line at 27.9 MHz. A coarser mesh of k-points changes it by 14%.", "The gradient at Au3 didn't settle, since its Vzz of about +1.88 changes by 0.60 on a coarser mesh of k-points.", "At Au4, Vzz = +5.31 at 70° to its shortest bond (to Au) and η = 0.94, so ¹⁹⁷Au has C_Q = 70.3 MHz and its NQR line at 39.9 MHz. A coarser mesh of k-points changes it by 9%.", "At Au5, Vzz = +3.72 at 59° to its shortest bond (to Ag) and η = 0.76, so ¹⁹⁷Au has C_Q = 49.2 MHz and its NQR line at 26.9 MHz. A coarser mesh of k-points changes it by 19%.", "By Löwdin's projections, Au2's d orbitals hold 9.80 electrons, and dxy + dx²−y² − (dxz + dyz)/2 − dz² is −0.01, with z along the axis of Vzz; Au4's d orbitals hold 9.80 electrons, and dxy + dx²−y² − (dxz + dyz)/2 − dz² is −0.01, with z along the axis of Vzz; Au5's d orbitals hold 9.79 electrons, and dxy + dx²−y² − (dxz + dyz)/2 − dz² is −0.01, with z along the axis of Vzz. These counts move charge from anions to cations, so they compare only between sites with like neighbours, and to about 0.03 electron. A positive imbalance makes Vzz more positive, but uneven p orbitals, which aren't counted, often outweigh it.", "Vzz at other sites: Ag1 +1.31, Ag2 −1.85, Ag3 +1.61.", "At another element's site that isn't called unsure, a coarser mesh of k-points may change the gradient by up to a quarter, or by 0.04 × 10²¹ V/m² where it is small.", "The remaining notes are on the crystal's structure and ground state.", "Another structure of this formula, one from Alexandria in space group Cmmm, lies 12 meV per atom below the crystal."]}, "run_times": {"this_property": ["r²SCAN single point with electric field gradients, 2 runs (16 atoms, 800 eV cutoff): 2.4 min (324 k-points) and 5.3 min (720 k-points) on 16 vCPUs (Intel Xeon).", "r²SCAN single point (16 atoms, 324 k-points): 79 s on 16 vCPUs (Intel Xeon).", "Together these used 2.4 vCPU-hours."]}}